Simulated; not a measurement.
{"formula": "CsKGeBr4", "space_group": "I4mm", "property": "effective masses", "method": {"name": "r²SCAN+rVV10 without spin–orbit coupling or phonons, as the bare bands' conductivity masses, averaged over each edge's carriers at 300 K", "program": "The DFT code and BoltzTraP2 26.3.1", "known_error": "In our tests against HSE06 with spin–orbit coupling, r²SCAN's mean masses were 8% off for the electrons of 12 semiconductors and 13% off for the holes of nine, which were mostly too light."}, "notes": ["A carrier's mass is the harmonic mean over directions.", "The distance to the next band is the least at one k-point, among the states within 0.1 eV of the edge.", "Values are capped at 50 mₑ. A heavier mass is only rough, and the interpolation's noise can make it far too light.", "Coordinates of k are in the reciprocal axes of the conventional cell.", "The remaining notes are on the crystal's structure and ground state.", "The gap of a halide in r²SCAN+rVV10 is typically 25 to 35% too narrow, by our tests."], "values": {"electron_mass_mₑ": 0.26, "electron_masses_by_direction_mₑ": {"in the ab plane": 0.17, "along c": 10}, "electron_density_of_states_mass_mₑ": 0.93, "effective_density_of_conduction_states_at_300_K_per_cm3": 2.2e+19, "conduction_bottom_at": "zone-boundary point k = (0.5, 0.5, 0)", "distance_to_the_next_conduction_band_eV": 0.0, "hole_mass_mₑ": 0.17, "hole_masses_by_direction_mₑ": {"in the ab plane": 0.11, "along c": "over 50"}, "hole_density_of_states_mass_mₑ": 0.64, "effective_density_of_valence_states_at_300_K_per_cm3": 1.3e+19, "valence_top_at": "zone-boundary point k = (0.5, 0.5, 0)", "distance_to_the_next_valence_band_eV": 1.78}, "structure": {"cell": {"a": 5.424, "c": 17.201}, "sites": [["Cs", "2a", 0, 0, 0], ["K", "2a", 0, 0, 0.2795], ["Ge", "2a", 0, 0, 0.6447], ["Br", "2a", 0, 0, 0.4703], ["Br", "2a", 0, 0, 0.7989], ["Br", "4b", 0, 0.5, 0.1475]], "relaxed_in": "r²SCAN+rVV10", "starting_structure": "a calculated one from the Alexandria database"}, "ground_state": {"method": "r²SCAN+rVV10", "program": "dft", "energy_above_hull_meV_per_atom": 50, "magnetic_order": "none"}, "notes_on_the_results": {"notes": ["Holes, whose edge lies at the zone-boundary point k = (0.5, 0.5, 0): 0.11 mₑ in the ab plane and 1800 along c, with a harmonic mean of 0.17. Their density-of-states mass, with all bands and valleys, is 0.64 mₑ. At the edge's own wavevector, the next band lies 1.88 eV lower. Among the states within 0.1 eV of the edge, that vertical distance falls to about 1.78 eV."]}, "run_times": {"this_property": ["r²SCAN+rVV10 single point with band energies, 2 runs (7 atoms, 36 k-points): 7 s (bands at 30 k-points) and 7 s (bands at 1 k-point) on 4 vCPUs.", "r²SCAN+rVV10 single point with band energies, 5 runs (7 atoms, 36 k-points): from 7 s (bands at 97 k-points) to 14 s (bands at 320 k-points) on 16 vCPUs (Intel Xeon), summing to 52 s.", "BoltzTraP2, band interpolation and Boltzmann transport (7 atoms, 3 bands, 608 irreducible k-points): 11 s on 4 vCPUs (Intel Xeon).", "Together these used 16 vCPU-minutes."]}}